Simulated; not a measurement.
{"material": "amorphous SiO₂/largely crystalline HfO₂ with an oxide layer of 75% P and 25% Ti", "family": "dipole layers between amorphous silica and largely crystalline hafnia", "design": {"dopant": "P", "codopant": "Ti", "share": 25}, "added_cations_1e14_per_cm2": {"P": 5.44, "Ti": 1.81}, "method": "Learned potentials made this structure. NEP89 quenched the two films, and PET-MAD relaxed them, and then, with every mass set to 25 u, melted the middle of the stack at 5000 K, held it at 3200 K for 4.5 ps, cooled it to 1400 K in 9 ps and then to 100 K, and relaxed it. r²SCAN at 500 eV (PAW, Γ point, dipole correction) then relaxed it for up to 12 steps, towards 0.12 eV/Å. Atoms tagged 0 stayed where the potentials put them, and those tagged 2 moved as one body. The undoped stacks' and crystalline oxides' values were calculated beforehand in the DFT code, with the same PAW files. A threshold shift is the vacuum step of a blank, which is the same stack with a layer of HfO₂, less this stack's. Each film's order is measured by the strongest Bragg peak of its outermost 12 cations, which is 1 in a perfect crystal. With only that many atoms, even a glass has a sizeable peak by chance. They are mostly atoms that are held during the melt, so either film can be less ordered nearer the layer. A cell counts only if a chain of bonds to oxygen joins the silica to the hafnia. By our own rule, a bond is within 1.25 times the sum of two covalent radii, or 3.1 Å for Ag, Cd, Hg, Tl, Pb, Bi and Po. This test wasn't applied to the blank's cells, or to those of the check against measurements. In trials with P alone, no chain of bonds joined the silica to the hafnia in 3 of 16 cells. The shift of such a cell is that of two separate faces with the oxide between them, and not of a bonded gate stack.", "check_against_measurements": "This method missed its check: for six elements, differences between mean shifts were 0.32 V off, where 0.25 was allowed and predicting no change gives 0.44. That supports a large change's direction, and not its size. The other quantities are unchecked. No measured shift was compared for P. Measured with Ti alone, in other stacks: about +0.25 V for 1 nm of its oxide (Maeng et al., Applied Physics Letters 96, 082905, 2010).", "limits": "There is no silicon channel, gate metal or fixed charge, and the layer was put at the interface by hand. The potentials have no explicit long-range electrostatics. PET-MAD's energies favour large dipoles more than r²SCAN's do, so it probably exaggerates differences between layers. The slab's free faces can set its gap. The melt's height is fixed by an assumed volume for each oxide, which the added thickness mostly repeats.", "zero_of_the_shifts": "The blank only adds HfO₂ to HfO₂, which should shift nothing, yet its vacuum step lies 0.26 ± 0.05 V from that of the stack with no layer, for an unknown cause. So the zero of these shifts is unsure by about that much, and those from the blank were mostly more negative than the measured ones.", "threshold_shift_of_all_cells_V": {"mean": -0.419, "standard_error": 0.09, "cells": 112, "mean_from_the_stack_with_no_layer": -0.178}, "r2SCAN": {"vacuum_step_hafnia_less_silica_eV": -0.883, "slab_gap_eV": 3.418, "highest_filled_state_shares": {"Si": 0.0, "O": 0.96, "Hf": 0.04, "P": 0.0, "Ti": 0.0}, "lowest_empty_state_shares": {"Si": 0.04, "O": 0.19, "Hf": 0.0, "P": 0.0, "Ti": 0.77}, "threshold_shift_V": -0.645, "largest_force_left_eV_per_angstrom": 0.073, "dopants": {"P": {"effective_coordination_number": 3.95, "oxygen_bond_angstrom": 1.535, "share_of_its_oxygens_on_Si": 0.08, "share_of_its_oxygens_on_Hf": 0.79}, "Ti": {"effective_coordination_number": 3.86, "oxygen_bond_angstrom": 1.824, "share_of_its_oxygens_on_Si": 0.5, "share_of_its_oxygens_on_Hf": 0.25}}, "strongest_Bragg_peak_of_the_outermost": {"Hf": 1.0, "Si": 0.51}, "fewest_bonds_to_cut_to_part_the_films": 4, "Si_O_Si_bridges": 45, "oxygens_on_one_Si": 6, "O_O_bonds": 0}, "structure_from_the_learned_potentials": {"cell_angstrom": [10.5, 10.5, 30.0], "elements": "Si O O O O O O O O O Si O Si O O Si Si Si O O O O Si O O O O O Si O O Si O O O Si Si O O O O O O O O Si O Si O O Si Si Si O Si Si Si Si O O Si O O Si O O O Si O O Si O O O Hf Hf Hf O O Hf Hf O O O O Hf O O O Hf O O Hf O O O Hf O O Hf Hf Hf O Hf O O O O Hf O Hf O O O Hf Hf O O O O Hf O Hf O Hf O O O O Hf O O O O O O O Hf O O O O Hf Hf O O O O P P O O O O O O O O Ti O P O O P Ti O O O P O P", "tags": "101111111000101100001001001001001111110001001000101111111000110011000111211211111111222211121212121221211221222221112122212122121222112111211222111111111111111111111111111", "positions_angstrom": [[6.504, 4.244, 11.689], [1.604, 3.578, 8.589], [9.05, 1.654, 9.501], [0.461, 2.764, 10.768], [7.513, 5.486, 11.996], [8.125, 9.736, 9.852], [7.088, 0.23, 12.154], [5.827, 4.605, 10.235], [4.335, 1.385, 12.751], [5.848, 6.997, 8.952], [1.526, 3.075, 7.056], [8.261, 9.441, 5.325], [8.028, 1.509, 12.456], [1.726, 1.472, 6.99], [9.836, 6.757, 11.799], [0.775, 6.773, 11.049], [8.939, 3.014, 5.971], [4.393, 4.19, 6.998], [9.164, 0.213, 7.448], [5.529, 4.785, 5.939], [3.066, 4.207, 14.405], [5.599, 0.946, 6.153], [9.341, 0.075, 5.83], [0.744, 7.903, 9.874], [7.541, 5.536, 7.509], [2.897, 3.779, 6.392], [2.91, 3.304, 11.012], [0.413, 10.182, 5.568], [8.28, 0.438, 8.768], [9.712, 6.671, 17.616], [4.138, 5.215, 8.231], [7.196, 8.347, 5.957], [1.152, 5.304, 10.472], [7.48, 8.111, 11.767], [0.569, 0.09, 9.988], [10.237, 1.355, 10.562], [1.402, 9.315, 9.425], [5.271, 4.098, 12.726], [1.435, 9.415, 7.808], [3.192, 10.084, 5.92], [8.231, 4.339, 5.267], [9.505, 1.073, 11.969], [5.116, 2.912, 7.694], [6.744, 0.899, 8.483], [8.344, 6.678, 9.723], [7.1, 5.345, 5.949], [7.702, 2.66, 6.994], [7.386, 6.855, 8.453], [2.922, 9.305, 9.997], [7.171, 6.848, 5.269], [1.553, 3.776, 10.187], [4.919, 5.8, 9.556], [3.366, 1.807, 11.474], [7.368, 2.855, 11.815], [4.301, 10.122, 9.718], [8.283, 6.759, 11.349], [7.056, 9.515, 11.074], [1.708, 10.411, 6.552], [7.702, 8.119, 7.486], [9.097, 1.572, 5.179], [4.449, 4.882, 13.884], [4.145, 6.356, 13.328], [4.488, 10.1, 8.149], [6.295, 1.896, 7.292], [1.907, 7.153, 12.134], [2.149, 0.793, 12.001], [5.653, 8.899, 5.975], [4.717, 10.113, 6.54], [10.487, 3.394, 6.482], [4.068, 1.163, 10.159], [3.528, 7.218, 12.117], [4.017, 6.527, 10.7], [4.706, 5.998, 24.821], [3.398, 6.063, 20.888], [4.405, 6.004, 19.096], [6.145, 9.501, 23.294], [1.357, 6.402, 17.89], [5.032, 2.193, 18.92], [0.707, 5.554, 21.16], [7.688, 0.805, 20.604], [2.315, 7.904, 20.64], [10.145, 0.452, 18.489], [6.996, 0.087, 16.247], [8.577, 6.143, 20.647], [2.264, 6.0, 24.77], [0.894, 2.5, 23.289], [9.957, 9.5, 24.821], [5.03, 0.751, 23.003], [0.724, 4.695, 16.56], [9.454, 4.383, 20.831], [6.287, 9.619, 20.981], [10.279, 7.75, 23.006], [1.354, 0.816, 17.475], [5.031, 7.749, 23.007], [2.385, 4.869, 18.791], [10.28, 4.251, 23.005], [8.563, 10.13, 17.298], [2.264, 2.5, 24.762], [5.635, 7.525, 19.675], [8.81, 4.248, 24.398], [6.148, 2.5, 23.299], [5.688, 0.956, 17.404], [9.957, 5.999, 24.82], [9.205, 7.957, 20.091], [3.905, 9.099, 20.606], [5.03, 4.248, 23.006], [2.306, 0.747, 22.807], [8.26, 8.637, 18.575], [0.896, 6.001, 23.295], [2.264, 9.503, 24.767], [3.558, 4.247, 24.395], [7.515, 2.502, 24.777], [7.558, 4.245, 22.814], [6.233, 2.354, 21.096], [2.263, 4.246, 20.698], [9.065, 4.727, 17.066], [7.558, 0.755, 22.814], [5.549, 4.461, 19.917], [7.557, 7.749, 22.813], [4.705, 9.499, 24.818], [3.558, 0.748, 24.392], [9.055, 2.216, 20.75], [6.144, 5.998, 23.296], [8.796, 3.004, 16.086], [3.559, 7.748, 24.396], [7.515, 9.503, 24.767], [9.133, 9.917, 20.798], [2.308, 4.251, 22.808], [1.135, 9.518, 21.172], [8.81, 7.749, 24.397], [9.958, 2.498, 24.818], [10.279, 0.749, 23.003], [0.906, 7.246, 16.015], [8.309, 1.72, 14.07], [4.706, 2.497, 24.821], [0.913, 2.751, 21.152], [1.937, 1.126, 19.265], [0.352, 0.815, 20.448], [7.515, 6.001, 24.769], [7.439, 0.89, 18.638], [9.658, 4.245, 18.886], [2.308, 7.749, 22.812], [0.895, 9.5, 23.293], [8.811, 0.749, 24.397], [2.021, 2.32, 16.354], [4.594, 4.999, 17.329], [9.931, 0.828, 15.877], [9.284, 8.636, 15.989], [5.149, 3.001, 20.177], [9.438, 2.048, 15.086], [5.692, 2.851, 16.439], [3.969, 8.24, 16.048], [5.309, 9.796, 18.657], [5.564, 9.462, 10.464], [2.97, 7.386, 18.65], [0.606, 7.573, 19.459], [9.149, 6.131, 15.362], [3.923, 0.288, 16.634], [3.306, 10.36, 13.086], [7.05, 4.878, 17.107], [9.867, 7.254, 16.103], [5.57, 4.96, 15.087], [2.643, 10.011, 14.731], [5.724, 4.364, 16.52], [1.565, 3.641, 15.345], [3.817, 2.964, 20.912], [3.907, 8.766, 12.458], [0.116, 2.781, 14.399], [3.212, 9.488, 16.126], [1.923, 9.48, 17.023], [5.289, 9.017, 19.934]]}, "structure_after_r2SCAN": {"cell_angstrom": [10.5, 10.5, 30.0], "elements": "Si O O O O O O O O O Si O Si O O Si Si Si O O O O Si O O O O O Si O O Si O O O Si Si O O O O O O O O Si O Si O O Si Si Si O Si Si Si Si O O Si O O Si O O O Si O O Si O O O Hf Hf Hf O O Hf Hf O O O O Hf O O O Hf O O Hf O O O Hf O O Hf Hf Hf O Hf O O O O Hf O Hf O O O Hf Hf O O O O Hf O Hf O Hf O O O O Hf O O O O O O O Hf O O O O Hf Hf O O O O P P O O O O O O O O Ti O P O O P Ti O O O P O P", "tags": "101111111000101100001001001001001111110001001000101111111000110011000111211211111111222211121212121221211221222221112122212122121222112111211222111111111111111111111111111", "positions_angstrom": [[6.461, 4.294, 11.744], [1.604, 3.578, 8.589], [9.039, 1.673, 9.485], [0.436, 2.815, 10.756], [7.5, 5.516, 12.012], [8.124, 9.757, 9.871], [7.111, 0.262, 12.193], [5.74, 4.652, 10.311], [4.312, 1.464, 12.724], [5.848, 6.997, 8.952], [1.526, 3.075, 7.056], [8.261, 9.441, 5.325], [8.013, 1.579, 12.469], [1.726, 1.472, 6.99], [9.815, 6.782, 11.801], [0.743, 6.812, 11.036], [8.939, 3.014, 5.971], [4.393, 4.19, 6.998], [9.164, 0.213, 7.448], [5.529, 4.785, 5.939], [3.031, 4.417, 14.462], [5.599, 0.946, 6.153], [9.341, 0.075, 5.83], [0.713, 7.953, 9.877], [7.541, 5.536, 7.509], [2.897, 3.779, 6.392], [2.891, 3.364, 11.007], [0.413, 10.182, 5.568], [8.28, 0.438, 8.768], [9.443, 7.045, 17.608], [4.138, 5.215, 8.231], [7.196, 8.347, 5.957], [1.124, 5.35, 10.437], [7.453, 8.136, 11.761], [0.563, 0.139, 9.98], [10.221, 1.4, 10.556], [1.389, 9.354, 9.426], [5.284, 4.173, 12.852], [1.435, 9.415, 7.808], [3.192, 10.084, 5.92], [8.231, 4.339, 5.267], [9.489, 1.147, 11.968], [5.116, 2.912, 7.694], [6.744, 0.899, 8.483], [8.335, 6.683, 9.728], [7.1, 5.345, 5.949], [7.702, 2.66, 6.994], [7.386, 6.855, 8.453], [2.908, 9.349, 9.995], [7.171, 6.848, 5.269], [1.533, 3.82, 10.178], [4.881, 5.836, 9.561], [3.356, 1.86, 11.439], [7.307, 2.89, 11.802], [4.292, 10.161, 9.718], [8.262, 6.785, 11.355], [7.051, 9.558, 11.096], [1.708, 10.411, 6.552], [7.702, 8.119, 7.486], [9.097, 1.572, 5.179], [4.424, 5.049, 13.917], [4.154, 6.476, 13.249], [4.488, 10.1, 8.149], [6.295, 1.896, 7.292], [1.87, 7.193, 12.123], [2.134, 0.857, 11.971], [5.653, 8.899, 5.975], [4.717, 10.113, 6.54], [10.487, 3.394, 6.482], [4.043, 1.213, 10.121], [3.484, 7.321, 12.066], [3.954, 6.636, 10.638], [4.35, 6.476, 24.874], [3.106, 6.528, 20.931], [4.119, 6.48, 19.123], [5.789, 9.979, 23.347], [1.073, 6.856, 17.923], [4.746, 2.646, 18.959], [0.424, 6.056, 21.22], [7.35, 1.279, 20.682], [1.968, 8.332, 20.693], [9.874, 0.871, 18.566], [6.777, 0.522, 16.312], [8.305, 6.57, 20.691], [1.909, 6.478, 24.823], [0.539, 2.978, 23.342], [9.601, 9.978, 24.874], [4.674, 1.229, 23.056], [0.56, 5.122, 16.504], [9.193, 4.817, 20.836], [5.924, 10.106, 21.049], [9.923, 8.228, 23.059], [1.114, 1.206, 17.574], [4.675, 8.227, 23.06], [2.134, 5.338, 18.826], [9.925, 4.729, 23.058], [8.309, 10.514, 17.392], [1.909, 2.978, 24.815], [5.301, 8.014, 19.74], [8.455, 4.726, 24.451], [5.792, 2.978, 23.352], [5.444, 1.383, 17.456], [9.601, 6.477, 24.874], [8.922, 8.418, 20.243], [3.546, 9.551, 20.676], [4.674, 4.726, 23.06], [1.95, 1.225, 22.86], [8.018, 9.029, 18.682], [0.54, 6.479, 23.348], [1.909, 9.981, 24.82], [3.202, 4.725, 24.448], [7.16, 2.98, 24.83], [7.202, 4.723, 22.867], [5.892, 2.824, 21.155], [1.967, 4.739, 20.751], [8.911, 5.092, 17.032], [7.202, 1.233, 22.867], [5.212, 4.921, 19.968], [7.201, 8.227, 22.866], [4.35, 9.977, 24.871], [3.203, 1.226, 24.445], [8.72, 2.695, 20.772], [5.789, 6.476, 23.35], [8.659, 3.372, 15.999], [3.204, 8.226, 24.449], [7.159, 9.981, 24.82], [8.791, 10.412, 20.884], [1.952, 4.729, 22.861], [0.76, 9.939, 21.22], [8.454, 8.227, 24.45], [9.603, 2.976, 24.871], [9.923, 1.227, 23.056], [0.626, 7.718, 16.053], [8.309, 1.898, 14.063], [4.35, 2.975, 24.874], [0.564, 3.264, 21.18], [1.651, 1.517, 19.378], [0.035, 1.272, 20.522], [7.16, 6.479, 24.822], [7.158, 1.276, 18.706], [9.503, 4.704, 18.886], [1.952, 8.227, 22.865], [0.539, 9.978, 23.346], [8.455, 1.227, 24.45], [1.826, 2.756, 16.55], [4.454, 5.477, 17.363], [9.817, 1.188, 15.994], [8.956, 9.024, 16.042], [4.82, 3.457, 20.216], [9.363, 2.355, 15.106], [5.454, 3.256, 16.508], [3.803, 8.612, 16.213], [4.95, 10.277, 18.73], [5.555, 9.528, 10.489], [2.656, 7.845, 18.708], [0.278, 8.005, 19.488], [8.92, 6.525, 15.35], [3.738, 0.698, 16.573], [3.256, 10.468, 13.114], [6.91, 5.193, 17.189], [9.585, 7.659, 16.121], [5.486, 5.322, 15.14], [2.486, 10.224, 14.733], [5.563, 4.765, 16.591], [1.465, 3.995, 15.41], [3.482, 3.414, 20.941], [3.826, 8.872, 12.444], [0.072, 3.051, 14.44], [3.037, 9.86, 16.185], [1.744, 9.904, 17.077], [4.93, 9.496, 20.007]]}, "notes_on_the_results": {"note": "This is one small cell. Its step scatters from cell to cell by 0.6 to 1.2 V, depending on the layer, so only the mean of many is a prediction. A state's shares are as the DFT code divides it among the atoms, and another division would give other shares. In 32 of the 112 cells in the mean, cutting 3 bonds or fewer would part the two films. The other 80 have a mean shift of −0.44 ± 0.11 V."}, "run_times": ["melt and quench of 2 cells with the learned potential PET-MAD, 64 runs (171 atoms): 2,286 to 6,537 s each on 4 vCPUs (AMD EPYC, Intel Xeon).", "r²SCAN relaxation, 127 runs (171 atoms): 95 to 1,172 s each on 16 vCPUs (AMD EPYC, Intel Xeon).", "HSE06 single point, 3 runs (171 atoms): 509 to 821 s each on 16 vCPUs (AMD EPYC, Intel Xeon)."]}